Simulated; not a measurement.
{"material": "amorphous Si₆₂Al₃₈ oxynitride with 15% N", "nominal_atomic_percent": {"Al": 14.16, "N": 9.41, "O": 53.33, "Si": 23.1}, "how_its_cells_were_made": "The learned potential PET-MAD-S 1.6 cooled 6 melts of about 102 atoms (starting temperature 3800 to 4400 K) at 85 to 98 K/ps, with its pressure corrected to DFT's, to 45% of their starting temperature, and then to 300 K in a few ps. VASP, in r²SCAN+rVV10 without spin, then relaxed each glass's atoms and volume at 0 K. Springs kept the hot anions from pairing. So fast a quench leaves more disorder than a real glass has, and the composition may really crystallise or unmix.", "cell": "Number 4 of 6. One cell's values scatter about the glass's.", "atoms_in_the_cell": {"Al": 15, "N": 9, "O": 55, "Si": 23}, "structure": {"method": "A learned potential's quench, last relaxed in r²SCAN+rVV10 by our DFT code.", "cubic_cell_side_angstrom": 10.761, "positions_angstrom": {"Al": [[8.25, 0.53, 0.35], [3.92, 8.12, 0.65], [6.29, 1.11, 8.24], [9.11, 4.68, 3.09], [6.31, 4.22, 4.05], [1.75, 6.93, 4.38], [10.27, 3.12, 1.31], [7.81, 8.15, 10.06], [4.04, 2.7, 3.52], [4.08, 5.83, 3.27], [8.56, 7.36, 3.86], [1.61, 3.88, 3.51], [6.25, 8.57, 7.79], [9.39, 8.57, 6.82], [2.6, 2.3, 6.44]], "N": [[8.08, 8.92, 8.18], [8.08, 1.17, 4.15], [9.12, 1.7, 1.39], [8.93, 6.81, 10.49], [4.33, 9.9, 1.01], [6.64, 8.44, 0.77], [2.54, 1.18, 0.67], [5.49, 10.21, 7.94], [7.82, 4.61, 9.31]], "O": [[6.08, 8.19, 5.53], [3.27, 3.37, 7.65], [3.04, 9.16, 7.47], [8.96, 10.04, 5.93], [0.9, 8.3, 3.88], [2.65, 3.01, 4.74], [9.62, 2.61, 8.45], [5.36, 2.32, 9.0], [3.54, 7.35, 4.64], [0.75, 7.24, 10.3], [2.68, 3.21, 2.26], [6.55, 7.13, 8.97], [6.07, 10.71, 5.16], [6.76, 5.67, 0.79], [9.7, 6.29, 3.24], [4.65, 7.25, 7.2], [5.07, 4.91, 8.84], [0.37, 8.62, 6.56], [2.09, 6.85, 7.96], [6.94, 0.39, 1.58], [1.58, 9.65, 10.2], [0.99, 6.18, 5.75], [4.87, 4.24, 3.0], [3.43, 3.55, 10.36], [10.2, 7.0, 8.0], [8.06, 9.17, 3.87], [6.87, 5.59, 6.97], [7.1, 1.72, 6.79], [0.86, 1.37, 9.49], [5.28, 5.69, 4.84], [2.17, 10.39, 2.82], [7.06, 6.84, 3.09], [3.92, 7.77, 9.7], [7.52, 3.38, 2.83], [5.74, 2.62, 4.7], [3.59, 0.85, 6.39], [10.63, 3.64, 3.08], [7.95, 4.8, 4.69], [0.92, 1.9, 6.84], [10.4, 10.58, 3.63], [9.99, 0.12, 8.09], [4.32, 1.16, 2.8], [0.93, 3.41, 0.46], [9.3, 4.69, 6.93], [7.68, 0.79, 9.38], [8.67, 7.13, 5.71], [9.11, 4.5, 1.17], [3.21, 0.51, 8.91], [0.11, 9.16, 1.54], [2.36, 7.91, 1.34], [8.9, 9.78, 10.42], [2.3, 5.53, 3.42], [4.71, 6.86, 1.88], [5.63, 9.25, 3.09], [10.46, 4.9, 9.34]], "Si": [[6.44, 9.36, 4.43], [6.52, 5.51, 8.58], [9.04, 10.52, 4.45], [3.37, 7.77, 8.22], [6.73, 1.43, 5.28], [0.81, 7.15, 7.01], [3.86, 10.58, 7.6], [8.7, 10.33, 8.84], [2.42, 2.88, 0.67], [8.2, 5.34, 0.1], [10.3, 6.51, 9.59], [4.24, 3.47, 8.93], [2.06, 0.42, 10.01], [7.96, 1.82, 2.58], [8.24, 5.56, 6.11], [6.36, 6.99, 1.65], [0.04, 1.55, 8.11], [5.9, 9.79, 1.56], [1.15, 8.48, 0.48], [0.78, 9.59, 2.97], [9.28, 4.16, 8.48], [4.83, 7.06, 5.58], [3.35, 0.26, 1.87]]}}, "density": {"method": "The volume that VASP's r²SCAN+rVV10 gave after the learned potential's quench.", "known_error": "It was 4% from the measured density (root mean square) in 45 oxide glasses and dense films.", "g_per_cm3": 2.74}, "thermal_conductivity": {"method": "Calculated by the harmonic theory of Allen and Feldman, in r²SCAN+rVV10 without spin, by our plane-wave PAW DFT code. That relaxed the cell's atoms again at its volume, to 0.003 eV/Å, and found its force constants by perturbation theory, at 500 eV and Γ. They were interpolated to 4×4×4 wavevectors, with the long-ranged forces of the Born charges. A mode's diffusivity sums its couplings to the others by the heat flux, and we gave that sum's delta function a Gaussian's standard deviation of 1.5 meV, which is four spacings of the lower half of the modes. The modes have Bose–Einstein statistics, and the structure is frozen at every temperature. Anharmonicity, the long free paths of sound waves, any electrons' heat and a film's interfaces are left out.", "known_error": "It usually reads low, and it failed its check on films. For about 55 bulk oxide glasses at room temperature, it gave a median 0.8 of the measured value, and 0.65 to 1.1 for eight in ten. About a quarter of those were measured as diffusivities, which we multiplied by our own heat capacities. For 19 oxide and nitride films the median was 0.8 too, but that range was 0.5 to 1.6, and it predicted the changes between one laboratory's films no better than assuming none. In–Zn and In–Ga–Zn oxides read 0.45 to 0.75, and no oxide of Hf or Zr could be checked. Other temperatures are nearly unchecked, and the cold values can be much lower still, as Si₃N₄'s was at 100 K.", "at_300_k_w_per_m_k": 1.05, "along_x_y_and_z_at_300_k_w_per_m_k": [1.07, 0.984, 1.08], "by_temperature_w_per_m_k": {"100 K": 0.451, "150 K": 0.676, "200 K": 0.839, "250 K": 0.958, "300 K": 1.05, "400 K": 1.16, "500 K": 1.24, "600 K": 1.28}}, "dielectric_response": {"method": "Perturbation theory in r²SCAN+rVV10 by our DFT code, on a shifted 2×2×2 mesh, with the ions' part from the harmonic modes at Γ. One soft mode can dominate that part in a cell.", "known_error": "These weren't themselves checked against measurements. In 356 oxide cells both constants were a median 2% above those of a method in VASP, whose static constant erred by about 25% against measured oxides. That one was 1.6 to 1.8 times too high for five of nine films with much La or Zr, and only 0.4 to 0.6 of the four highest measured constants, those of Nb₂O₅, SrTa₂O₆, LaLuO₃ and a bismuth borate.", "electronic_dielectric_constant": 2.67, "static_dielectric_constant": 6.14, "mean_born_charges_e": {"Al": 2.77, "N": -2.03, "O": -1.75, "Si": 3.16}}, "run_times": ["r²SCAN+rVV10 relaxation, perturbation theory with a field and Allen–Feldman sums in our DFT code (102 atoms): 392 s on 16 vCPUs (AMD EPYC)."]}